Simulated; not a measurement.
{"formula": "CaPd6Au5", "space_group": "Immm", "property": "electric field gradients and quadrupole couplings", "method": {"name": "r²SCAN", "program": "our DFT code", "known_error": "These runs use's own PAW data, which differ from the ground state's."}, "notes": ["The gradients are for atoms at rest. Vzz is the tensor's principal value of largest size. A coupling is the size of eQVzz/h, for the isotope's tabulated quadrupole moment Q (Stone, IAEA, INDC(NDS)-0833, 2021). A site's number counts its element's sites in the structure's order.", "Spin–orbit coupling is left out, which can move the gradients at and beside Au. In our tests it moved some heavy elements' by next to nothing, and Bi's in Bi₂Se₃ by over half."], "caution": "Some of these results are doubtful; see the notes after them.", "structure": {"cell": {"a": 4.288, "b": 7.359, "c": 12.735}, "sites": [["Ca", "2a", 0, 0, 0], ["Pd", "4h", 0, 0.2362, 0.5], ["Pd", "8l", 0, 0.257, 0.1698], ["Au", "2d", 0.5, 0, 0.5], ["Au", "4i", 0, 0, 0.3296], ["Au", "4j", 0.5, 0, 0.1622]], "relaxed_in": "r²SCAN", "starting_structure": "a calculated one from the Alexandria database"}, "values": {"sites": {"Ca": {"Vzz_1e21_V_per_m2": 1.2, "asymmetry": 0.54, "isotope": "43Ca", "quadrupole_coupling_size_MHz": 1.18, "highest_NQR_line_MHz": 0.246}, "Pd1": {"Vzz_1e21_V_per_m2": -2.97, "asymmetry": 0.33, "isotope": "105Pd", "quadrupole_coupling_size_MHz": 47.4, "highest_NQR_line_MHz": 13.9}, "Pd2": {"Vzz_1e21_V_per_m2": 3.2, "asymmetry": 0.36, "isotope": "105Pd", "quadrupole_coupling_size_MHz": 51.1, "highest_NQR_line_MHz": 15.0}, "Au1": {"Vzz_1e21_V_per_m2": -1.61, "asymmetry": 0.08, "Vzz_axis": "along a", "isotope": "197Au", "quadrupole_coupling_size_MHz": 21.3, "highest_NQR_line_MHz": 10.6}, "Au2": {"Vzz_1e21_V_per_m2": -0.83, "asymmetry": 0.58, "Vzz_axis": "along b", "isotope": "197Au", "quadrupole_coupling_size_MHz": 10.9, "highest_NQR_line_MHz": 5.77}, "Au3": {"Vzz_1e21_V_per_m2": -6.14, "asymmetry": 0.32, "Vzz_axis": "along b", "isotope": "197Au", "quadrupole_coupling_size_MHz": 81.2, "highest_NQR_line_MHz": 41.3}}}, "ground_state": {"method": "r²SCAN", "program": "our DFT code", "energy_above_hull_meV_per_atom": 18, "magnetic_order": "none"}, "notes_on_the_results": {"notes": ["At Au2, a coarser mesh of k-points changes the gradient by 18%.", "By Löwdin's projections in our DFT code, Au1's d orbitals hold 9.74 electrons, and dxy + dx²−y² − (dxz + dyz)/2 − dz² is −0.02, with z along the axis of Vzz; Au2's d orbitals hold 9.73 electrons, and dxy + dx²−y² − (dxz + dyz)/2 − dz² is +0.01, with z along the axis of Vzz; Au3's d orbitals hold 9.72 electrons, and dxy + dx²−y² − (dxz + dyz)/2 − dz² is −0.01, with z along the axis of Vzz. These counts move charge from anions to cations, so they compare only between sites with like neighbours, and to about 0.03 electron. A positive imbalance makes Vzz more positive, but uneven p orbitals, which aren't counted, often outweigh it.", "The gradient at Pd1 and Pd2 is what is left of large parts that cancel. In our repeats of gradients over 0.3 × 10²¹ V/m² that passed our other checks, our DFT code's and VASP's sizes differed by over a quarter at 3 of 36 sites of Pd.", "The gradient at Au1, Au2 and Au3 is less sure than the known error says. Those of linear gold(I) were 11 to 38% too small, and those of square-planar gold(III) up to 1.9 mm/s off, most of all where the measured one is near zero.", "At Ca, Pd1 and Pd2, a coarser mesh of k-points may change the gradient by up to a quarter, or by 0.04 × 10²¹ V/m² where it is small."]}, "run_times": {"this_property": ["Our DFT code, r²SCAN single point with electric field gradients (12 atoms, 960 k-points): 2.3 min on 4 vCPUs (Intel Xeon).", "Our DFT code, r²SCAN single point with electric field gradients on a coarser k-mesh as a check (12 atoms, 480 k-points): 29 s on 4 vCPUs (Intel Xeon).", "Our DFT code, r²SCAN single point (12 atoms, 480 k-points): 23 s on 16 vCPUs (AMD EPYC).", "Together these used 17 vCPU-minutes."]}}